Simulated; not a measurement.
{"formula": "Ho2Cr2C3", "space_group": "C2/m", "property": "orbital make-up of the electronic states", "method": {"name": "r²SCAN, with Löwdin's projections of the states", "program": "our DFT code", "known_error": "In our tests on 61 crystals, our DFT code and VASP agreed within 0.05 eV on a centre and 1 point on a share nine times in ten, but another choice of orbitals often changes a share by 10 to 60% of itself, and typically moves a centre by 0.1 eV, or by 0.3 for an early metal's d and 0.7 for a metal's p."}, "notes": ["Our DFT code projects the states on free atoms' orbitals, made orthogonal by Löwdin's method, and our own script averages over energy, so counts and shares are approximate.", "A shell's centre is the mean energy of the middle 80% of its filled states, over all its element's atoms, and its marks are the means around their 10% and 90% points. Its count includes its share of the bonds, so a formally empty shell has one too.", "Energies are from the Fermi level, and states are counted down to −17 eV. A shell may have gaps between its marks, so its centre is a mean and needn't be a level. Weight in a distant band can pull a mark far out, and the centre too.", "Densities of states are of both spins, and are converged to about 5%, except beside narrow peaks and in dips. Those at the Fermi level are averaged over about 0.1 eV, so beside a steep edge they take in its tail.", "The rest of the states lies in shells that aren't named, such as most elements' outer s, or in no orbital, as between the atoms. Most metals' empty p shells aren't projected on, so their neighbours' counts and shares take in part of that weight.", "The d shell of Ho is wide enough to take in part of the neighbours' states, so its weight in the filled states and at the Fermi level can be too high.", "The remaining notes are on the crystal's structure and ground state.", "Ho is calculated as trivalent, with its 4f electrons held in the core, so their moment and levels are left out. Its PAW file is pslibrary's, regenerated with an added f projector that was set by agreement with VASP.", "r²SCAN can give a metal moments that are too large, or that the real one lacks, and can choose the wrong order."], "structure": {"cell": {"a": 10.382, "b": 3.369, "c": 5.51, "beta": 105.88}, "sites": [["Ho", "4i", 0.3937, 0, 0.6832], ["Cr", "4i", 0.1559, 0, 0.8886], ["C", "2a", 0, 0, 0], ["C", "4i", 0.2857, 0, 0.2305]], "relaxed_in": "r²SCAN", "starting_structure": "a calculated one from the Materials Project"}, "values": {"filled_shells": {"Ho 5d": {"electrons_per_atom": 2.0, "centre_eV": null, "lower_mark_eV": null, "upper_mark_eV": -0.5}, "Cr 3d": {"electrons_per_atom": 5.0, "centre_eV": -2.77, "lower_mark_eV": -6.6, "upper_mark_eV": -0.5}, "C 2p": {"electrons_per_atom": 3.2, "centre_eV": -3.62, "lower_mark_eV": -5.1, "upper_mark_eV": -2.0}}, "states_at_the_fermi_level_per_eV_per_atom": 0.39, "mean_states_per_eV_per_atom_in_ranges_from_the_fermi_level": {"−1.5 to 0 eV": 0.57, "−0.3 to 0 eV": 0.44, "0 to 0.3 eV": 0.54, "0 to 1.5 eV": 0.54}, "shares_at_the_fermi_level_percent": {"Cr 3d": 66, "Ho 5d": 21, "C 2p": 9, "the rest": 4}, "states_at_the_fermi_level_per_eV_per_atom_of_its_element": {"Ho 5d": 0.28, "Cr 3d": 0.89, "C 2p": 0.081}}, "ground_state": {"method": "r²SCAN", "program": "our DFT code", "energy_above_hull_meV_per_atom": 0, "magnetic_order_without_4f_moments": "antiferromagnetic"}, "notes_on_the_results": {"notes": ["Part of Ho 5d lies far down, among the s bands, which pull its lower mark down to −10.1 eV, and can pull its centre too, which comes out at −3.37 eV, so neither is given as a value.", "Within 1.5 eV of the Fermi level the density of states, per eV and atom and averaged over about 0.1 eV, is highest (0.90) at −1.25 eV. It stays above half of that from −1.48 to −0.58 eV. Within 1.5 eV of the Fermi level it is lowest (0.27) at the lower end of that range."]}, "run_times": {"this_property": ["Our DFT code, r²SCAN single point with density of states (14 atoms, 308 k-points, 1,729-point k-mesh for the density of states, spin-polarised): 1.9 min on 16 vCPUs (AMD EPYC)."]}}